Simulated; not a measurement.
{"formula": "Ca2Pt2Cu", "space_group": "Immm", "property": "orbital make-up of the electronic states", "method": {"name": "r²SCAN, with Löwdin's projections of the states", "program": "our DFT code", "known_error": "In our tests on 61 crystals, our DFT code and VASP agreed within 0.05 eV on a centre and 1 point on a share nine times in ten, but another choice of orbitals often changes a share by 10 to 60% of itself, and typically moves a centre by 0.1 eV, or by 0.3 for an early metal's d and 0.7 for a metal's p."}, "notes": ["Our DFT code projects the states on free atoms' orbitals, made orthogonal by Löwdin's method, and our own script averages over energy, so counts and shares are approximate.", "A shell's centre is the mean energy of the middle 80% of its filled states, over all its element's atoms, and its marks are the means around their 10% and 90% points. Its count includes its share of the bonds, so a formally empty shell has one too.", "Energies are from the Fermi level, and states are counted down to −12 eV. A shell may have gaps between its marks, so its centre is a mean and needn't be a level. Weight in a distant band can pull a mark far out, and the centre too.", "Densities of states are of both spins, and are converged to about 5%, except beside narrow peaks and in dips. Those at the Fermi level are averaged over about 0.1 eV, so beside a steep edge they take in its tail.", "The empty d shell of Ca is projected on for the shares, and not for the counts.", "The d shell of Ca is wide enough to take in part of the neighbours' states, so its weight at the Fermi level can be too high.", "These states are calculated without spin–orbit coupling, which would split Pt 5d."], "caution": "Some of these results are doubtful; see the notes after them.", "structure": {"cell": {"a": 4.256, "b": 5.557, "c": 8.58}, "sites": [["Ca", "4i", 0, 0, 0.303], ["Pt", "4g", 0, 0.2562, 0], ["Cu", "2b", 0, 0.5, 0.5]], "relaxed_in": "r²SCAN", "starting_structure": "a calculated one from the Alexandria database"}, "values": {"filled_shells": {"Pt 5d": {"electrons_per_atom": 9.4, "centre_eV": -3.15, "lower_mark_eV": -4.5, "upper_mark_eV": -1.5}, "Cu 3d": {"electrons_per_atom": 9.8, "centre_eV": -2.65, "lower_mark_eV": -4.0, "upper_mark_eV": -1.6}}, "states_at_the_fermi_level_per_eV_per_atom": 0.33, "mean_states_per_eV_per_atom_in_ranges_from_the_fermi_level": {"−1.5 to 0 eV": 0.48, "−0.3 to 0 eV": 0.31, "0 to 0.3 eV": 0.35, "0 to 1.5 eV": 0.44}, "shares_at_the_fermi_level_percent": {"Ca 3d": 23, "Pt 5d": 23, "Cu 3d": 8, "the rest": 46}, "states_at_the_fermi_level_per_eV_per_atom_of_its_element": {"Ca 3d": 0.19, "Pt 5d": 0.19, "Cu 3d": 0.13}}, "ground_state": {"method": "r²SCAN", "program": "our DFT code", "energy_above_hull_meV_per_atom": 0, "magnetic_order": "none"}, "notes_on_the_results": {"notes": ["Within 1.5 eV of the Fermi level the density of states, per eV and atom and averaged over about 0.1 eV, is highest (1.18) at the lower end of that range. Within 1.5 eV of the Fermi level it is lowest (0.30) at −0.25 eV.", "The rest of the states lies in shells that aren't named, such as most elements' outer s, or in no orbital, as between the atoms. At the Fermi level it is so large that the named shells are a poor description. Most metals' empty p shells aren't projected on, so their neighbours' counts and shares take in part of that weight."]}, "run_times": {"this_property": ["Our DFT code, r²SCAN single point with density of states, 2 runs (5 atoms, 11×11×11 k-mesh, 19×19×19 k-mesh for the density of states): 24 to 26 s each on 16 vCPUs (AMD EPYC).", "Of these, the runs added for the analysis of the shells (methods run: r²SCAN) used 6.4 vCPU-minutes.", "Of these, the runs added for the analysis of the Fermi level (methods run: r²SCAN) used 6.9 vCPU-minutes.", "A calculation may also rest on runs that weren't added for it."]}}